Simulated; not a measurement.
{"formula": "Ca2FeCrO5", "space_group": "Pnma", "property": "Bader charges", "method": {"name": "r²SCAN+U (U = 2.5 eV on Fe and 1 eV on Cr), with Bader's analysis of the density", "program": "our DFT code", "known_error": "In our tests on over 100 crystals, our DFT code's and VASP's mean charges of an element differed by 0.01 e in the median, and by about 0.3 e at most, in perchlorates, where our DFT code's match a calculation with all the electrons."}, "notes": ["A Bader charge is not an oxidation state: in a salt it's usually smaller, and in an alloy it also counts how the atoms share the space.", "Our own script averages the atoms' charges, and gives any maximum of the density on a bond between two like atoms of a non-metal or metalloid to those atoms.", "The remaining notes are on the crystal's structure and ground state.", "In our tests on oxides, the gap in r²SCAN with a U missed measured ones by 0.5 eV on average, and was about as often too wide as too narrow.", "r²SCAN+U can choose the wrong magnetic order, or give one to a crystal that really has none."], "values": {"mean_charges_e": {"Ca": 1.58, "Fe": 1.76, "Cr": 1.86, "O": -1.36}, "mean_basin_volumes_Å3": {"Ca": 11.5, "Fe": 10.0, "Cr": 7.5, "O": 13.8}}, "structure": {"cell": {"a": 5.4, "b": 14.52, "c": 5.593}, "sites": [["Ca", "8d", 0.02, 0.106, 0.4758], ["Fe", "4c", 0.0554, 0.25, 0.9329], ["Cr", "4a", 0, 0, 0], ["O", "4c", 0.4053, 0.25, 0.8761], ["O", "8d", 0.0237, 0.6377, 0.9283], ["O", "8d", 0.238, 0.517, 0.2618]], "relaxed_in": "r²SCAN+U (U = 2.5 eV on Fe and 1 eV on Cr)", "starting_structure": "a calculated one from the Materials Project"}, "ground_state": {"method": "r²SCAN+U", "program": "our DFT code", "energy_above_hull_meV_per_atom": 10, "magnetic_order": "antiferromagnetic"}, "run_times": {"this_property": ["Our DFT code, r²SCAN+U single point with Bader charges (36 atoms, 100 k-points, spin-polarised): 83 s on 16 vCPUs (AMD EPYC)."]}}